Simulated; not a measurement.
{"formula": "LaAuSnTe3", "space_group": "Cmcm", "property": "refractive index and optical absorption", "method": {"name": "r²SCAN+rVV10 by independent particles, moved to HSE06's gap, without excitons, local fields, phonons or spin–orbit coupling", "program": "dft", "known_error": "In our tests on 54 crystals with direct gaps over 1.2 eV, it missed the refractive index measured below the gap by 3% on average, while Abbe numbers were about a quarter too high, and absorption near the edge was often only half the measured."}, "notes": ["If p, d or f levels of Au and Te form a band edge, spin–orbit coupling mixes them, which can brighten a weak or forbidden transition, though not one that parity forbids, and can shrink the spread between polarisations. r²SCAN+rVV10 misplaces the f levels of La, so the transitions from or to them are unreliable.", "Coordinates of k are in the reciprocal axes of the conventional cell.", "The remaining notes are on the crystal's structure and ground state.", "Without spin–orbit coupling, a narrow gap in r²SCAN+rVV10 of a compound of Sb, Te, Hg or Tl can be too wide as well as too narrow."], "caution": "Some of these results are doubtful; see the notes after them.", "values": {"refractive_index_at_long_wavelengths": 3.88, "electronic_permittivity": 15.1, "refractive_index_at_589_nm": 4.96, "refractive_index_at_589_nm_by_polarisation": {"along a": 5.56, "along b": 4.94, "along c": 4.32}, "birefringence_at_long_wavelengths": 0.531, "birefringence_at_589_nm": 1.241, "abbe_number": null, "onset_of_direct_absorption_at_1_per_μm_eV": 1.4, "onset_above_band_gap_eV": 0.8, "onset_of_direct_absorption_at_10_per_μm_eV": 1.54, "direct_absorption_at_589_nm_per_μm": 28, "efficiency_of_an_ideal_solar_cell_0.5_μm_thick_by_direct_absorption_percent": 10.0}, "structure": {"cell": {"a": 4.336, "b": 14.799, "c": 11.475}, "sites": [["La", "4a", 0, 0, 0], ["Au", "4c", 0, 0.474, 0.25], ["Sn", "4c", 0, 0.7724, 0.25], ["Te", "4c", 0, 0.0961, 0.25], ["Te", "8f", 0, 0.3478, 0.0694]], "relaxed_in": "r²SCAN+rVV10", "starting_structure": "a calculated one from the Open Quantum Materials Database"}, "ground_state": {"method": "r²SCAN+rVV10", "program": "dft", "energy_above_hull_meV_per_atom": 104, "magnetic_order": "none"}, "notes_on_the_results": {"notes": ["Every transition is moved up by 0.28 eV, which makes the least direct gap 1.29 eV, as in HSE06. The band gap in HSE06 is 0.61 eV, and without phonons nothing is absorbed between the two.", "The transition across r²SCAN+rVV10's least direct gap, at the zone-boundary point k = (0.5, 0.5, 0), is weak: its Kane energy 2|p|²/m is 0.56 eV, as a mean over polarisations (0.00 along a, 0.00 along b and 1.7 along c). The first transition at that point whose mean Kane energy is 1 eV or more lies 1.07 eV higher.", "Some polarisation reaches 1 per μm at 1.31 eV, and at 1.45 eV all of them do, a spread of 0.14 eV. By axis, it is first reached at 1.42 eV along a, 1.45 eV along b and 1.31 eV along c.", "Up to 8 eV, the mean ε₂, smoothed by 0.1 eV, has a peak of 26 at 2.9 eV.", "Light of 589 nm lies above the direct gap, so the index there is the real part of a complex one, which we haven't tested and which can change fast with the wavelength. The mean index doesn't rise from 656 nm to 486, where it is 5.02 and 4.89, so it has no Abbe number.", "Sunlight (AM1.5G) offers 62.0 mA/cm² above the band gap of 0.61 eV, of which a film 500 nm thick on a mirror, with no reflection at its front, absorbs 33.8 by direct transitions. With only the radiative loss of a perfect absorber with that gap, a film's efficiency would be 10.0%. With so indirect a gap a real film also absorbs with a phonon's help, as silicon does, and could be far more efficient.", "Spin–orbit coupling, which is left out, narrows the least direct gap by 0.16 eV, and may move the onsets by as much.", "The onsets share the error of HSE06's gap. In our tests on 27 semiconductors to which it gave under 1 eV, HSE06 missed the measured gap by 0.2 eV on average."]}, "run_times": {"this_property": ["HSE06 single point with band energies (12 atoms, 48 k-points, bands at 1 k-point): 30 s on 16 vCPUs (AMD EPYC).", "r²SCAN+rVV10 single point with independent-particle optics (12 atoms, 96 k-points, 181 bands, k·p interpolation between the k-points): 2.5 min on 4 vCPUs (AMD EPYC).", "r²SCAN+rVV10 single point with independent-particle optics (12 atoms, 96 k-points, 1 k-point for the optics, 44 empty bands): 59 s on 4 vCPUs (AMD EPYC).", "Together these used 22 vCPU-minutes."]}}